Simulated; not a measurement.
{"material": "amorphous SiO₂/largely crystalline HfO₂ with an oxide layer of 50% Ra and 50% Zr", "family": "dipole layers between amorphous silica and largely crystalline hafnia", "design": {"dopant": "Zr", "codopant": "Ra", "share": 50}, "added_cations_1e14_per_cm2": {"Ra": 3.63, "Zr": 3.63}, "method": "Learned potentials made this structure. NEP89 quenched the two films, and PET-MAD relaxed them, and then, with every mass set to 25 u, melted the middle of the stack at 5000 K, held it at 3200 K for 4.5 ps, cooled it to 1400 K in 9 ps and then to 100 K, and relaxed it. r²SCAN at 500 eV (PAW, Γ point, dipole correction) then relaxed it for up to 12 steps, towards 0.12 eV/Å. Atoms tagged 0 stayed where the potentials put them, and those tagged 2 moved as one body. The undoped stacks' and crystalline oxides' values were calculated beforehand in the DFT code, with the same PAW files. A threshold shift is the vacuum step of a blank, which is the same stack with a layer of HfO₂, less this stack's.", "check_against_measurements": "This method missed its check: for six elements, differences between mean shifts were 0.32 V off, where 0.25 was allowed and predicting no change gives 0.44. That supports a large change's direction, and not its size. The other quantities are unchecked. No measured shift was compared for Ra. No measured shift was compared for Zr.", "limits": "There is no silicon channel, gate metal or fixed charge, and the layer was put at the interface by hand. The potentials have no explicit long-range electrostatics. PET-MAD's energies favour large dipoles more than r²SCAN's do, so it probably exaggerates differences between layers. The slab's free faces can set its gap. The melt's height is fixed by an assumed volume for each oxide, which the added thickness mostly repeats.", "note": "This is one small glass. Its step scatters from glass to glass by 0.6 to 1.2 V, depending on the layer, so only the mean of many is a prediction. A state's shares are as the DFT code divides it among the atoms, and another division would give other shares.", "zero_of_the_shifts": "The blank only adds HfO₂ to HfO₂, which should shift nothing, yet its vacuum step lies 0.26 ± 0.05 V from that of the stack with no layer, for an unknown cause. So the zero of these shifts is unsure by about that much, and those from the blank were mostly more negative than the measured ones.", "threshold_shift_of_all_cells_V": {"mean": -0.737, "standard_error": 0.071, "cells": 128, "mean_from_the_stack_with_no_layer": -0.472}, "r2SCAN": {"vacuum_step_hafnia_less_silica_eV": 0.002, "slab_gap_eV": 3.907, "highest_filled_state_shares": {"O": 0.95, "Si": 0.0, "Hf": 0.04, "Zr": 0.01, "Ra": 0.0}, "lowest_empty_state_shares": {"O": 0.68, "Si": 0.14, "Hf": 0.04, "Zr": 0.03, "Ra": 0.12}, "threshold_shift_V": -1.292, "largest_force_left_eV_per_angstrom": 0.085, "dopants": {"Ra": {"effective_coordination_number": 6.08, "oxygen_bond_angstrom": 2.81, "share_of_its_oxygens_on_Si": 0.24, "share_of_its_oxygens_on_Hf": 0.52}, "Zr": {"effective_coordination_number": 4.41, "oxygen_bond_angstrom": 2.045, "share_of_its_oxygens_on_Si": 0.27, "share_of_its_oxygens_on_Hf": 0.4}}, "Si_O_Si_bridges": 46, "oxygens_on_one_Si": 4, "O_O_bonds": 0}, "structure_from_the_learned_potentials": {"cell_angstrom": [10.5, 10.5, 30.0], "elements": "O Si O Si O O O Si Si Si Si O O O O O O O Si O O O O O O O O Si Si O O O Si Si Si Si O O O O O Si O Si Si O O Si O O O Si Si Si O O Si O O O O O O O O O O Si Si O O Si O O O Hf Hf O O O O Hf Hf O O Hf O O O Hf Hf O Hf O O O O O O Hf Hf Hf O Hf Hf O O O O O O O O O Hf Hf Hf O O O O Hf Hf O O O Hf O O Hf O Hf Hf O Hf O O O O Hf O O O O Zr Zr O O Ra O Zr Ra O O Ra Ra O O O O O O O Zr", "tags": "00011100100010000111001100100010110000110000111000011111110011111011111012211122112222122111112111222211121111111112222122222211112121212212222211111111111111111111", "positions_angstrom": [[5.39, 8.342, 6.043], [2.246, 3.444, 6.126], [2.34, 6.485, 8.111], [2.495, 8.9, 12.055], [9.109, 5.202, 10.918], [6.802, 9.113, 12.827], [1.194, 2.421, 5.409], [0.856, 8.887, 6.625], [7.796, 4.479, 10.299], [4.861, 2.137, 6.741], [2.404, 6.354, 6.482], [0.125, 1.775, 7.734], [8.736, 9.953, 11.1], [1.341, 10.381, 6.188], [5.27, 7.155, 8.358], [6.27, 3.005, 6.753], [5.158, 4.375, 8.601], [3.195, 3.877, 10.06], [1.605, 1.409, 11.42], [5.643, 6.756, 12.908], [3.773, 2.955, 5.834], [7.704, 4.504, 8.637], [8.965, 0.228, 13.571], [0.462, 2.214, 18.819], [3.962, 6.274, 6.113], [1.108, 8.76, 8.222], [2.248, 8.085, 10.59], [6.443, 4.4, 7.606], [5.823, 9.786, 6.656], [7.312, 9.922, 6.067], [6.927, 0.609, 9.778], [1.628, 7.661, 5.886], [5.68, 5.153, 12.565], [6.755, 1.814, 10.795], [0.986, 2.712, 8.714], [5.941, 8.342, 9.214], [6.418, 5.698, 6.614], [5.719, 9.681, 8.285], [2.359, 0.014, 11.688], [1.698, 8.593, 13.424], [4.353, 1.982, 8.292], [0.433, 1.247, 6.23], [5.031, 0.62, 6.183], [8.786, 10.09, 6.62], [10.058, 1.548, 13.544], [5.346, 8.262, 10.68], [4.073, 8.895, 12.635], [1.553, 7.498, 9.124], [9.752, 8.802, 6.357], [9.444, 0.815, 5.768], [1.853, 4.984, 5.791], [2.769, 4.119, 11.593], [0.144, 5.159, 10.391], [5.503, 8.231, 12.278], [0.13, 1.468, 12.024], [2.48, 2.607, 12.184], [7.883, 10.301, 12.447], [5.289, 2.494, 10.65], [0.121, 3.906, 9.361], [8.699, 10.322, 8.236], [7.544, 8.385, 9.455], [6.495, 5.045, 11.132], [6.311, 4.31, 13.782], [0.336, 6.593, 9.684], [1.581, 1.726, 9.852], [2.088, 3.343, 7.725], [1.353, 4.935, 11.507], [8.044, 9.931, 9.616], [4.465, 3.162, 9.385], [7.912, 2.9, 10.646], [6.897, 1.105, 12.252], [5.295, 6.881, 6.756], [3.3, 9.638, 18.702], [7.663, 0.578, 24.587], [7.335, 9.328, 22.774], [4.57, 5.777, 20.444], [7.111, 0.396, 19.259], [0.725, 7.538, 20.883], [10.104, 0.583, 24.536], [4.806, 9.335, 22.577], [3.701, 9.917, 15.568], [1.892, 4.083, 19.17], [0.973, 4.078, 23.062], [2.412, 4.077, 24.589], [4.853, 7.583, 24.536], [8.809, 5.828, 24.162], [8.658, 4.119, 20.479], [7.663, 4.078, 24.591], [2.086, 2.328, 22.775], [9.631, 2.298, 20.423], [7.192, 7.523, 19.435], [3.018, 2.219, 18.81], [7.181, 4.124, 18.951], [5.896, 0.692, 20.812], [2.413, 0.577, 24.588], [8.658, 7.566, 20.823], [5.919, 9.107, 19.135], [0.634, 0.587, 20.934], [7.335, 2.33, 22.775], [3.558, 5.828, 24.164], [3.558, 9.327, 24.162], [6.223, 4.08, 23.064], [3.182, 5.702, 18.792], [9.819, 5.848, 20.461], [9.814, 9.273, 20.49], [2.085, 9.328, 22.774], [0.732, 1.222, 14.62], [5.929, 7.446, 21.007], [0.676, 5.913, 18.906], [0.656, 4.065, 20.82], [8.665, 0.489, 20.692], [5.951, 4.136, 20.915], [5.978, 0.607, 17.571], [1.532, 4.046, 17.051], [4.512, 2.448, 20.413], [0.972, 0.578, 23.063], [8.809, 2.329, 24.164], [10.104, 4.084, 24.533], [10.058, 2.335, 22.578], [8.495, 6.022, 18.761], [7.664, 7.578, 24.588], [0.973, 7.578, 23.06], [8.808, 9.328, 24.163], [2.413, 7.577, 24.587], [10.057, 9.338, 22.577], [10.056, 5.837, 22.577], [4.469, 9.377, 20.478], [0.702, 9.259, 19.019], [8.384, 9.236, 18.833], [1.99, 7.581, 19.02], [2.085, 5.827, 22.774], [1.836, 0.54, 19.322], [6.222, 7.578, 23.063], [3.436, 7.622, 20.456], [6.222, 0.578, 23.062], [7.273, 4.28, 16.818], [7.336, 5.828, 22.776], [10.104, 7.583, 24.533], [3.341, 4.067, 20.68], [3.558, 2.327, 24.164], [4.808, 2.334, 22.58], [4.853, 4.082, 24.535], [4.854, 0.58, 24.535], [4.806, 5.837, 22.579], [7.739, 3.217, 15.141], [1.659, 9.15, 15.567], [5.45, 3.084, 18.721], [4.046, 4.734, 12.407], [10.151, 6.163, 16.513], [1.992, 7.677, 16.91], [4.026, 0.592, 17.102], [8.403, 10.331, 16.238], [5.921, 5.93, 18.896], [1.635, 0.378, 17.076], [4.436, 1.25, 13.742], [4.464, 4.608, 16.571], [3.371, 0.616, 20.736], [9.426, 2.416, 16.314], [6.726, 1.656, 15.09], [9.263, 2.926, 13.746], [10.276, 8.679, 15.674], [8.067, 2.209, 18.956], [3.553, 2.199, 16.01], [0.872, 2.215, 16.563]]}, "structure_after_r2SCAN": {"cell_angstrom": [10.5, 10.5, 30.0], "elements": "O Si O Si O O O Si Si Si Si O O O O O O O Si O O O O O O O O Si Si O O O Si Si Si Si O O O O O Si O Si Si O O Si O O O Si Si Si O O Si O O O O O O O O O O Si Si O O Si O O O Hf Hf O O O O Hf Hf O O Hf O O O Hf Hf O Hf O O O O O O Hf Hf Hf O Hf Hf O O O O O O O O O Hf Hf Hf O O O O Hf Hf O O O Hf O O Hf O Hf Hf O Hf O O O O Hf O O O O Zr Zr O O Ra O Zr Ra O O Ra Ra O O O O O O O Zr", "tags": "00011100100010000111001100100010110000110000111000011111110011111011111012211122112222122111112111222211121111111112222122222211112121212212222211111111111111111111", "positions_angstrom": [[5.39, 8.342, 6.043], [2.246, 3.444, 6.126], [2.34, 6.485, 8.111], [2.332, 8.857, 12.034], [9.05, 5.222, 10.885], [6.65, 9.096, 12.89], [1.194, 2.421, 5.409], [0.856, 8.887, 6.625], [7.724, 4.492, 10.311], [4.861, 2.137, 6.741], [2.404, 6.354, 6.482], [0.125, 1.775, 7.734], [8.569, 9.925, 11.112], [1.341, 10.381, 6.188], [5.27, 7.155, 8.358], [6.27, 3.005, 6.753], [5.158, 4.375, 8.601], [3.11, 3.888, 10.002], [1.43, 1.408, 11.391], [5.507, 6.746, 12.859], [3.773, 2.955, 5.834], [7.704, 4.504, 8.637], [8.821, 0.286, 13.501], [-0.24, 1.938, 18.676], [3.962, 6.274, 6.113], [1.108, 8.76, 8.222], [2.233, 8.079, 10.54], [6.443, 4.4, 7.606], [5.823, 9.786, 6.656], [7.312, 9.922, 6.067], [6.911, 0.693, 9.68], [1.628, 7.661, 5.886], [5.538, 5.146, 12.496], [6.652, 1.822, 10.773], [0.986, 2.712, 8.714], [5.941, 8.342, 9.214], [6.418, 5.698, 6.614], [5.719, 9.681, 8.285], [2.107, -0.017, 11.736], [1.48, 8.397, 13.295], [4.353, 1.982, 8.292], [0.433, 1.247, 6.23], [5.031, 0.62, 6.183], [8.786, 10.09, 6.62], [9.753, 1.7, 13.305], [5.332, 8.329, 10.671], [3.921, 8.885, 12.586], [1.553, 7.498, 9.124], [9.752, 8.802, 6.357], [9.444, 0.815, 5.768], [1.853, 4.984, 5.791], [2.66, 4.1, 11.54], [0.084, 5.175, 10.37], [5.373, 8.235, 12.278], [-0.112, 1.574, 11.784], [2.343, 2.598, 12.128], [7.707, 10.283, 12.454], [5.19, 2.51, 10.645], [0.121, 3.906, 9.361], [8.699, 10.322, 8.236], [7.538, 8.392, 9.398], [6.406, 5.093, 11.082], [6.099, 4.248, 13.681], [0.31, 6.592, 9.634], [1.587, 1.689, 9.81], [2.088, 3.343, 7.725], [1.267, 4.952, 11.498], [7.983, 9.966, 9.599], [4.409, 3.181, 9.373], [7.8, 2.922, 10.67], [6.678, 1.029, 12.173], [5.295, 6.881, 6.756], [2.579, 9.408, 18.467], [6.787, 0.231, 24.379], [6.459, 8.981, 22.566], [3.779, 5.435, 20.247], [6.332, 0.055, 19.034], [-0.128, 7.195, 20.678], [9.228, 0.236, 24.328], [3.93, 8.987, 22.37], [3.115, 9.658, 15.473], [1.083, 3.748, 19.011], [0.096, 3.731, 22.855], [1.536, 3.73, 24.381], [3.977, 7.236, 24.328], [7.933, 5.481, 23.955], [7.833, 3.758, 20.257], [6.787, 3.731, 24.383], [1.21, 1.981, 22.567], [8.849, 1.952, 20.203], [6.391, 7.187, 19.23], [2.266, 1.843, 18.556], [6.429, 3.744, 18.711], [5.062, 0.357, 20.578], [1.537, 0.23, 24.381], [7.814, 7.238, 20.641], [5.128, 8.788, 18.95], [-0.201, 0.23, 20.711], [6.459, 1.982, 22.568], [2.681, 5.48, 23.956], [2.682, 8.98, 23.955], [5.346, 3.732, 22.856], [2.406, 5.383, 18.675], [8.978, 5.504, 20.25], [9.001, 8.931, 20.272], [1.209, 8.981, 22.566], [0.546, 1.556, 14.252], [5.094, 7.092, 20.787], [-0.118, 5.542, 18.738], [-0.19, 3.74, 20.65], [7.84, 0.144, 20.489], [5.094, 3.785, 20.718], [5.364, 0.245, 17.258], [0.965, 3.849, 16.903], [3.701, 2.091, 20.211], [0.096, 0.231, 22.855], [7.933, 1.982, 23.956], [9.228, 3.736, 24.325], [9.182, 1.988, 22.371], [7.713, 5.707, 18.577], [6.788, 7.231, 24.38], [0.097, 7.231, 22.853], [7.932, 8.981, 23.955], [1.537, 7.23, 24.379], [9.181, 8.99, 22.369], [9.18, 5.49, 22.37], [3.653, 9.066, 20.266], [-0.06, 8.914, 18.812], [7.605, 8.888, 18.622], [1.182, 7.182, 18.858], [1.209, 5.48, 22.566], [1.031, 0.216, 19.098], [5.346, 7.231, 22.855], [2.608, 7.332, 20.263], [5.346, 0.23, 22.854], [6.661, 3.963, 16.677], [6.46, 5.48, 22.569], [9.228, 7.236, 24.326], [2.517, 3.694, 20.478], [2.682, 1.98, 23.957], [3.932, 1.987, 22.372], [3.977, 3.735, 24.328], [3.978, 0.233, 24.327], [3.93, 5.49, 22.371], [7.37, 3.008, 15.007], [1.151, 8.754, 15.469], [4.733, 2.616, 18.534], [3.91, 4.768, 12.317], [9.439, 5.764, 16.288], [1.371, 7.264, 16.778], [3.409, 0.324, 17.006], [8.129, 10.165, 16.18], [5.132, 5.55, 18.686], [0.837, 0.035, 16.792], [4.137, 1.039, 13.718], [3.72, 4.435, 16.469], [2.508, 0.281, 20.559], [9.076, 2.279, 15.993], [6.444, 1.404, 14.891], [8.818, 2.982, 13.439], [9.772, 8.332, 15.346], [7.375, 1.833, 18.686], [2.844, 1.931, 15.887], [0.583, 2.005, 16.245]]}, "run_times": ["melt and quench of 2 cells with the learned potential PET-MAD, 64 runs (164 atoms): 1,951 to 5,797 s each on 4 vCPUs (AMD EPYC, Intel Xeon).", "r²SCAN relaxation, 128 runs (164 atoms): 260 to 1,866 s each on 16 vCPUs (AMD EPYC, Intel Xeon).", "HSE06 single point, 4 runs (164 atoms): 632 to 1,075 s each on 16 vCPUs (AMD EPYC, Intel Xeon)."]}